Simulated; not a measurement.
{"formula": "Dy3Si2O6Cl5", "space_group": "C2/m", "property": "relaxed structure and formation energy", "method": {"name": "r²SCAN", "program": "our DFT code", "known_error": "On compounds of trivalent lanthanides with 4f in the core in our tests, it missed measured volumes by 1.5% and five formation enthalpies by 0.1 eV per atom on average. Its competing phases and elements may have used any of our builds. Put on one zero, their energies agreed within 0.13 meV per atom in nine of ten, but about one magnetic run in fifty ended in another state."}, "notes": ["A learned potential took the relaxation's first steps, and DFT finished it. No distortion of lower symmetry was looked for, except any that an order of spins or orbitals brings, so the crystal may be unstable against one.", "The hull is built from a list of measured and predicted phases of these elements, in the same method. Most of those were relaxed by a learned potential and then loosely by DFT, which in a few left the potential's cell as it was.", "A label such as Dy1 counts that element's sites, in the structure's order.", "Our list of phases has no other structure of this formula, so none was compared.", "Dy is calculated as trivalent, with its 4f electrons held in the core, so their moment and levels are left out. Its PAW file is pslibrary's, regenerated with an added f projector that was set by agreement with VASP.", "Holding 4f in the core leaves false steps in formation energy from one lanthanide to the next. In our tests against measurement, and relative to La₂O₃, the sesquioxides in plain r²SCAN are bound too weakly by 0.4 eV for each Pr, 0.25 for Nd and 0.1 for Sm, and too strongly by up to 0.1 for Tb to Er and 0.2 for Tm. Gd's and Lu's, with 4f in the valence, are 0.15 and 0.2 too weak on that scale. The steps are smaller in alloys. The energy above the hull mostly cancels these steps. A frozen 4f shell overstates the lanthanides' contraction. In our r²SCAN tests against measured cells, insulators' volumes were typically 2% too large with Pr or Nd and 1 to 2% too small with Dy to Tm, against 0.5% too large with Y, La or Lu.", "The gap in r²SCAN is usually too narrow, but the 4f levels that are left out, above all Pr's and Tb's, can really lie inside a wide gap, and make the real one narrower still."], "values": {"formation_energy_eV_per_atom": -3.098, "energy_above_hull_meV_per_atom": 0, "band_gap_eV": 5.26, "gap_is_direct": false, "least_direct_gap_eV": 5.34, "density_g_per_cm3": 4.39, "volume_Å3_per_atom": 19.33, "magnetic_order_without_4f_moments": "none", "dimensions_of_bonding": 3, "is_polar": false, "nearest_neighbours_Å": {"Si–O": 1.61, "Dy–O": 2.21, "Dy–Cl": 2.64}, "neighbours": {"Dy1": "6 O (4 at 2.33 and 2 at 2.87 Å) and 2 Cl at 2.67 Å [distorted DyO₆Cl₂ hexagonal bipyramid]", "Dy2": "2 O at 2.21 Å (72° apart) and 5 Cl at 2.64 to 2.85 Å [DyO₂Cl₅ pentagonal bipyramid]", "Si": "4 O (3 at 1.61 and 1 at 1.63 Å) [SiO₄ tetrahedron, angles 102 to 119°]", "O1": "2 Si at 1.63 Å (177° apart) and 2 Dy at 2.87 Å", "O2": "2 Si at 1.61 Å (138° apart)", "O3 and O4": "1 Si at 1.61 Å and 2 Dy at 2.21 to 2.33 Å", "Cl1, Cl2 and Cl3": "2 Dy at 2.64 to 2.67 Å (152 to 158° apart)", "Cl4": "3 Dy (1 at 2.83, 1 at 2.84 and 1 at 2.85 Å)"}, "shortest_distances_of_other_pairs_Å": {"Si–Si": 3.02, "Dy–Si": 3.29, "Dy–Dy": 3.73}, "lowest_mixture_of_other_formulas": [{"formula": "SiO2", "space_group": "P3_221", "share_of_atoms": 0.375, "formation_energy_eV_per_atom": -3.021, "structure_is_from": "the Materials Project"}, {"formula": "DyOCl", "space_group": "R-3m", "share_of_atoms": 0.375, "formation_energy_eV_per_atom": -3.479, "structure_is_from": "the Materials Project"}, {"formula": "DyCl3", "space_group": "Cmcm", "share_of_atoms": 0.25, "formation_energy_eV_per_atom": -2.631, "structure_is_from": "the Materials Project"}], "energy_above_that_mixture_meV_per_atom": -2}, "structure": {"cell": {"a": 10.559, "b": 10.37, "c": 11.607, "beta": 103.25}, "sites": [["Dy", "4e", 0.25, 0.25, 0], ["Dy", "8j", 0.167, 0.2487, 0.6696], ["Si", "8j", 0.0364, 0.1455, 0.1446], ["O", "4g", 0, 0.1409, 0], ["O", "4i", 0.0483, 0, 0.1955], ["O", "8j", 0.0876, 0.2197, 0.8281], ["O", "8j", 0.1747, 0.2185, 0.1718], ["Cl", "4i", 0.2209, 0, 0.6651], ["Cl", "4i", 0.3126, 0, 0.0028], ["Cl", "4i", 0.3767, 0, 0.3578], ["Cl", "8j", 0.1054, 0.2207, 0.4201]], "relaxed_in": "r²SCAN", "before_relaxation": {"source": "a calculated one from the Materials Project", "space_group": "C2/m", "cell": {"a": 10.672, "b": 10.412, "c": 11.704, "beta": 103.24}, "sites": [["Dy", "4e", 0.25, 0.25, 0], ["Dy", "8j", 0.1673, 0.2487, 0.6696], ["Si", "8j", 0.0363, 0.1465, 0.1447], ["O", "4g", 0, 0.1423, 0], ["O", "4i", 0.0483, 0, 0.1952], ["O", "8j", 0.088, 0.2203, 0.8279], ["O", "8j", 0.1746, 0.2196, 0.1721], ["Cl", "4i", 0.2209, 0, 0.6633], ["Cl", "4i", 0.3161, 0, 0.003], ["Cl", "4i", 0.3781, 0, 0.357], ["Cl", "8j", 0.1055, 0.2209, 0.4209]]}}, "notes_on_the_results": {"notes": ["Its formula gives only the ratio of its atoms. Judged by their distances, some form Si4O12 groups.", "Through its 6 O and 2 Cl, Dy1 shares edges with 2 Dy and 4 Si, and corners with 4 Dy. Through its 2 O and 5 Cl, Dy2 shares edges with 3 Dy, and corners with 4 Dy and 2 Si. Through its 4 O, Si shares edges with 2 Dy, and corners with 2 Dy and 2 Si (Si–O–Si 138 to 177°).", "The formation energy is relative to hcp Dy (taken without spin, though weak 5d moments would lower that metal by about 20 meV per atom in r²SCAN with 4f frozen), diamond Si, O₂ molecules and Cl₂ molecules.", "The relaxed crystal is itself among the listed phases, one from the Materials Project, and the Materials Project or the COD lists a sample in its space group.", "No moments survive from a start with parallel spins.", "The band gap is indirect, from Γ to the zone-boundary point k = (1, 0, −0.5). The least direct gap lies at the zone-boundary point k = (0, 0, 0.5). Here k is in the reciprocal axes of the conventional cell."]}, "run_times": {"relaxation_and_ground_state": ["The learned potential PET-OMat, first guess at the structure, which DFT may not use (32 atoms): 11 s on 4 vCPUs (AMD EPYC).", "Our DFT code, r²SCAN single point, 2 runs (32 atoms): 14 s (18 k-points, spin-polarised) and 18 s (72 k-points) on 16 vCPUs (AMD EPYC).", "Our DFT code, r²SCAN relaxation (32 atoms, 18 k-points, 5 steps): 16 s on 16 vCPUs (AMD EPYC).", "Our DFT code, r²SCAN single point with band energies, 2 runs (32 atoms, 18 k-points): 18 s (bands at 37 k-points) and 19 s (bands at 53 k-points) on 16 vCPUs (AMD EPYC).", "Together these used 23 vCPU-minutes."]}}